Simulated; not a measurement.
{"material": "amorphous B₄₂Al₃₉Ba₁₉ oxide", "nominal_atomic_percent": {"Al": 16.22, "B": 17.46, "Ba": 7.9, "O": 58.42}, "how_its_cells_were_made": "The learned potential PET-MAD-S 1.6 cooled 6 melts of about 101 atoms (starting temperature 3200 to 4100 K) at 89 to 110 K/ps, with its pressure corrected to DFT's, to 45% of their starting temperature, and then to 300 K in a few ps. VASP, in r²SCAN+rVV10 without spin, then relaxed each glass's atoms and volume at 0 K. Springs kept the hot anions from pairing. So fast a quench leaves more disorder than a real glass has, and the composition may really crystallise or unmix.", "caution": "Some of these results are doubtful; see the notes after them.", "cell": "Number 1 of 6. One cell's values scatter about the glass's.", "atoms_in_the_cell": {"Al": 16, "B": 18, "Ba": 8, "O": 59}, "structure": {"method": "A learned potential's quench, last relaxed in r²SCAN+rVV10 by our DFT code.", "cubic_cell_side_angstrom": 10.994, "positions_angstrom": {"Al": [[2.87, 6.83, 10.5], [2.07, 2.37, 2.7], [7.25, 0.58, 10.39], [4.47, 3.08, 4.58], [0.13, 10.42, 7.14], [10.99, 5.74, 0.2], [3.08, 4.15, 6.72], [7.65, 3.25, 3.98], [5.63, 6.24, 1.59], [9.82, 4.83, 5.24], [0.43, 8.7, 0.32], [2.6, 8.96, 2.17], [6.85, 3.56, 8.41], [9.32, 10.07, 9.6], [3.45, 5.29, 3.54], [9.95, 4.13, 8.96]], "B": [[1.07, 6.61, 2.5], [3.46, 8.68, 4.89], [4.53, 5.53, 8.77], [9.29, 8.49, 7.34], [10.0, 1.41, 9.21], [7.48, 4.41, 1.59], [8.88, 7.38, 5.37], [5.13, 2.0, 7.19], [0.74, 3.85, 6.68], [4.67, 8.51, 1.25], [1.57, 0.79, 5.21], [4.04, 0.72, 5.55], [1.39, 8.32, 8.56], [2.14, 0.27, 0.52], [0.22, 4.36, 2.72], [5.32, 1.88, 9.81], [5.31, 3.9, 0.39], [0.89, 6.0, 7.68]], "Ba": [[8.34, 8.66, 1.93], [6.17, 6.1, 5.44], [5.44, 1.12, 2.02], [2.16, 3.03, 9.95], [9.61, 1.49, 1.84], [3.94, 10.27, 8.62], [8.01, 6.62, 9.66], [7.83, 0.43, 6.14]], "O": [[4.23, 6.73, 9.39], [9.58, 8.53, 8.68], [2.64, 8.98, 3.95], [0.42, 0.45, 5.82], [0.01, 5.52, 8.58], [6.73, 2.28, 9.65], [5.82, 5.07, 8.59], [1.35, 5.19, 6.63], [1.73, 5.62, 10.91], [1.55, 1.45, 4.04], [10.42, 3.79, 6.57], [8.37, 3.79, 2.39], [1.68, 8.19, 9.94], [5.87, 7.93, 1.02], [10.27, 7.32, 0.15], [7.56, 0.13, 1.09], [8.06, 1.56, 4.0], [4.75, 5.12, 0.56], [0.8, 3.38, 1.96], [6.55, 3.58, 0.95], [2.21, 0.41, 10.2], [3.49, 7.79, 0.91], [0.09, 5.67, 2.09], [4.35, 9.6, 1.98], [4.84, 6.25, 3.11], [4.57, 1.92, 8.55], [10.69, 2.53, 8.97], [4.65, 2.89, 10.74], [7.33, 5.77, 1.46], [2.03, 6.2, 3.31], [5.02, 0.58, 6.55], [8.34, 4.38, 8.41], [4.37, 1.28, 4.36], [8.45, 7.55, 6.79], [6.48, 2.48, 7.08], [4.28, 8.4, 5.79], [8.16, 4.45, 5.12], [9.96, 6.58, 5.24], [1.72, 2.97, 6.91], [7.6, 10.2, 9.32], [10.2, 0.24, 8.44], [1.06, 7.9, 1.97], [5.95, 3.57, 3.89], [5.39, 0.57, 10.4], [4.28, 2.85, 6.37], [10.82, 4.17, 3.96], [1.68, 10.04, 1.1], [3.74, 4.85, 5.22], [9.08, 1.21, 10.18], [9.87, 4.54, 10.68], [3.35, 3.52, 3.13], [10.16, 9.89, 0.13], [1.35, 9.55, 8.01], [9.82, 9.43, 6.5], [8.08, 7.9, 4.42], [2.76, 0.32, 5.84], [1.43, 7.24, 7.73], [3.47, 4.8, 8.29], [2.49, 1.3, 1.39]]}}, "density": {"method": "The volume that VASP's r²SCAN+rVV10 gave after the learned potential's quench.", "known_error": "It was 4% from the measured density (root mean square) in 45 oxide glasses and dense films.", "g_per_cm3": 3.34}, "thermal_conductivity": {"method": "Calculated by the harmonic theory of Allen and Feldman, in r²SCAN+rVV10 without spin, by our plane-wave PAW DFT code. That relaxed the cell's atoms again at its volume, to 0.003 eV/Å, and found its force constants by perturbation theory, at 500 eV and Γ. They were interpolated to 4×4×4 wavevectors, with the long-ranged forces of the Born charges. A mode's diffusivity sums its couplings to the others by the heat flux, and we gave that sum's delta function a Gaussian's standard deviation of 1.5 meV, which is four spacings of the lower half of the modes. The modes have Bose–Einstein statistics, and the structure is frozen at every temperature. Anharmonicity, the long free paths of sound waves, any electrons' heat and a film's interfaces are left out.", "known_error": "It usually reads low, and it failed its check on films. For about 55 bulk oxide glasses at room temperature, it gave a median 0.8 of the measured value, and 0.65 to 1.1 for eight in ten. About a quarter of those were measured as diffusivities, which we multiplied by our own heat capacities. For 19 oxide and nitride films the median was 0.8 too, but that range was 0.5 to 1.6, and it predicted the changes between one laboratory's films no better than assuming none. In–Zn and In–Ga–Zn oxides read 0.45 to 0.75, and no oxide of Hf or Zr could be checked. Other temperatures are nearly unchecked, and the cold values can be much lower still, as Si₃N₄'s was at 100 K.", "cautions": ["Some of these results are doubtful; see the notes after them."], "at_300_k_w_per_m_k": 0.582, "along_x_y_and_z_at_300_k_w_per_m_k": [0.589, 0.562, 0.594], "by_temperature_w_per_m_k": {"100 K": 0.312, "150 K": 0.415, "200 K": 0.487, "250 K": 0.541, "300 K": 0.582, "400 K": 0.637, "500 K": 0.672, "600 K": 0.696}, "notes_on_the_results": {"cautions": ["In this cell, some interpolated modes away from Γ are imaginary, and are left out."]}}, "dielectric_response": {"method": "Perturbation theory in r²SCAN+rVV10 by our DFT code, on a shifted 2×2×2 mesh, with the ions' part from the harmonic modes at Γ. One soft mode can dominate that part in a cell.", "known_error": "These weren't themselves checked against measurements. In 356 oxide cells both constants were a median 2% above those of a method in VASP, whose static constant erred by about 25% against measured oxides. That one was 1.6 to 1.8 times too high for five of nine films with much La or Zr, and only 0.4 to 0.6 of the four highest measured constants, those of Nb₂O₅, SrTa₂O₆, LaLuO₃ and a bismuth borate.", "electronic_dielectric_constant": 2.64, "static_dielectric_constant": 9.18, "mean_born_charges_e": {"Al": 2.66, "B": 2.12, "Ba": 2.63, "O": -1.72}}, "notes_on_the_results": {"caution": ["In this cell, as last relaxed in r²SCAN+rVV10 by our DFT code, boron has only two neighbours within 2 Å at 1 of 18 sites. The learned potential's fast quench often leaves such atoms, which a real glass needn't have. In r²SCAN+rVV10, cells with them typically have a harmonic mode at 1,800 to 2,100 cm⁻¹, which cells without them lack."]}, "run_times": ["r²SCAN+rVV10 relaxation, perturbation theory with a field and Allen–Feldman sums in our DFT code (101 atoms): 382 s on 16 vCPUs (AMD EPYC)."]}